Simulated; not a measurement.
{"series": "Core levels of the products of the adsorption of TaCl5 on the metals, nitrides and oxides that meet in selective deposition", "what_changes": "the surface", "about": "These values are gathered from the members' own records, and the series may have further members that aren't given here. A pair of members is compared in the methods that have both. The methods disagree on it if two put it in opposite orders, each by more than any stated margin, and it's otherwise too close to tell if one is within that margin. Signs are counted likewise. A percentage is null where the mean size is within the margin. Agreement between methods doesn't show that they're right.", "quantities": [{"quantity": "Ta 4f7/2 binding energy from the Fermi level, in eV", "methods_and_checks": ["Plane-wave PAW DFT in VASP 6.6.1, as the difference of total energies with and without a core hole, corrected on a surface for the hole's periodic images. Each functional takes the same structure, which r²SCAN+rVV10 in our DFT code relaxed, mostly from a learned potential's proposal. Each element's binding energies are tied to one measured line, so the functionals' agreement on their size shows little, and it's their changes between members that test them. The runs have a frozen core, and on our test molecules r²SCAN's 2p shifts of Al, Si, P and S were on average 6 to 7% larger than all-electron PySCF's, by up to 0.6 eV, and some metals' were off by as large a share or more. A small shift whose initial- and final-state parts nearly cancel can be off by a larger one. A member with unlike atoms of an element gives the sort that its note names. Unless the quantity names an element, that atom can be of another element from one member to the next, as the one that binds comes first. Outside metals each face has its own zero, its vacuum level, so a change of binding energy between faces includes that of their potentials, and spectra wouldn't show it as it stands. Members can differ in their site and coverage, and their own records have the known errors."], "members": [{"member": "bare Mo(110)", "note": "4f7/2 of Ta in Cl3Ta, bonded to 3 Cl, and to 4 Mo of the surface; its sort is unchecked against measurements", "r²SCAN": 23.61, "RPBE": 23.45, "PBEsol": 23.41}, {"member": "Mo(110), with half a layer of O in threefold hollows (2×1)", "note": "4f7/2 of Ta in Cl4Ta, bonded to 4 Cl, and to 2 O of the surface; its sort is unchecked against measurements", "r²SCAN": 25.2, "RPBE": 24.93, "PBEsol": 24.84}, {"member": "bare W(110)", "note": "4f7/2 of Ta in Cl4Ta, bonded to 4 Cl, and to 4 W of the surface; its sort is unchecked against measurements", "r²SCAN": 23.7, "RPBE": 23.51, "PBEsol": 23.47}], "agreement": {"margin": 0.1, "all methods": {"on_each_member's_sign": {"agree": 3, "disagree": 0}, "on_each_pair's_order": {"agree": 2, "disagree": 0, "too_close_to_tell": 1}}, "RPBE against r²SCAN": {"on_each_member's_sign": {"agree": 3, "disagree": 0}, "on_each_pair's_order": {"agree": 2, "disagree": 0, "too_close_to_tell": 1}, "mean_difference": -0.207, "mean_absolute_difference_as_percent_of_the_mean_size": 0.9, "mean_absolute_difference_in_changes_between_members_as_percent_of_their_mean_size": 6.9}, "PBEsol against r²SCAN": {"on_each_member's_sign": {"agree": 3, "disagree": 0}, "on_each_pair's_order": {"agree": 2, "disagree": 0, "too_close_to_tell": 1}, "mean_difference": -0.263, "mean_absolute_difference_as_percent_of_the_mean_size": 1.1, "mean_absolute_difference_in_changes_between_members_as_percent_of_their_mean_size": 10.1}}}, {"quantity": "shift from free TaCl5's Ta bonded to 5 Cl, in eV", "methods_and_checks": ["Plane-wave PAW DFT in VASP 6.6.1, as the difference of total energies with and without a core hole, corrected on a surface for the hole's periodic images. Each functional takes the same structure, which r²SCAN+rVV10 in our DFT code relaxed, mostly from a learned potential's proposal. Each element's binding energies are tied to one measured line, so the functionals' agreement on their size shows little, and it's their changes between members that test them. The runs have a frozen core, and on our test molecules r²SCAN's 2p shifts of Al, Si, P and S were on average 6 to 7% larger than all-electron PySCF's, by up to 0.6 eV, and some metals' were off by as large a share or more. A small shift whose initial- and final-state parts nearly cancel can be off by a larger one. A member with unlike atoms of an element gives the sort that its note names. Unless the quantity names an element, that atom can be of another element from one member to the next, as the one that binds comes first. Outside metals each face has its own zero, its vacuum level, so a change of binding energy between faces includes that of their potentials, and spectra wouldn't show it as it stands. Members can differ in their site and coverage, and their own records have the known errors."], "members": [{"member": "bare Mo(110)", "note": "4f7/2 of Ta in Cl3Ta, bonded to 3 Cl, and to 4 Mo of the surface; counted from free TaCl5's Ta bonded to 5 Cl; its sort is unchecked against measurements", "r²SCAN": -5.61, "RPBE": -5.41, "PBEsol": -5.1}, {"member": "Mo(110), with half a layer of O in threefold hollows (2×1)", "note": "4f7/2 of Ta in Cl4Ta, bonded to 4 Cl, and to 2 O of the surface; counted from free TaCl5's Ta bonded to 5 Cl; its sort is unchecked against measurements", "r²SCAN": -3.55, "RPBE": -3.47, "PBEsol": -3.25}, {"member": "bare W(110)", "note": "4f7/2 of Ta in Cl4Ta, bonded to 4 Cl, and to 4 W of the surface; counted from free TaCl5's Ta bonded to 5 Cl; its sort is unchecked against measurements", "r²SCAN": -5.23, "RPBE": -5.1, "PBEsol": -4.86}], "agreement": {"margin": 0.1, "all methods": {"on_each_member's_sign": {"agree": 3, "disagree": 0}, "on_each_pair's_order": {"agree": 3, "disagree": 0}}, "RPBE against r²SCAN": {"on_each_member's_sign": {"agree": 3, "disagree": 0}, "on_each_pair's_order": {"agree": 3, "disagree": 0}, "mean_difference": 0.137, "mean_absolute_difference_as_percent_of_the_mean_size": 2.8, "mean_absolute_difference_in_changes_between_members_as_percent_of_their_mean_size": 5.8}, "PBEsol against r²SCAN": {"on_each_member's_sign": {"agree": 3, "disagree": 0}, "on_each_pair's_order": {"agree": 3, "disagree": 0}, "mean_difference": 0.393, "mean_absolute_difference_as_percent_of_the_mean_size": 8.2, "mean_absolute_difference_in_changes_between_members_as_percent_of_their_mean_size": 10.2}}}, {"quantity": "Cl 2p3/2 binding energy from the Fermi level, in eV", "methods_and_checks": ["Plane-wave PAW DFT in VASP 6.6.1, as the difference of total energies with and without a core hole, corrected on a surface for the hole's periodic images. Each functional takes the same structure, which r²SCAN+rVV10 in our DFT code relaxed, mostly from a learned potential's proposal. Each element's binding energies are tied to one measured line, so the functionals' agreement on their size shows little, and it's their changes between members that test them. The runs have a frozen core, and on our test molecules r²SCAN's 2p shifts of Al, Si, P and S were on average 6 to 7% larger than all-electron PySCF's, by up to 0.6 eV, and some metals' were off by as large a share or more. A small shift whose initial- and final-state parts nearly cancel can be off by a larger one. A member with unlike atoms of an element gives the sort that its note names. Unless the quantity names an element, that atom can be of another element from one member to the next, as the one that binds comes first. Outside metals each face has its own zero, its vacuum level, so a change of binding energy between faces includes that of their potentials, and spectra wouldn't show it as it stands. Members can differ in their site and coverage, and their own records have the known errors."], "members": [{"member": "bare Mo(110)", "note": "2p3/2 of Cl, bonded to 3 Mo of the surface; its sort is unchecked against measurements", "r²SCAN": 199.43, "RPBE": 199.46, "PBEsol": 199.51}, {"member": "Mo(110), with half a layer of O in threefold hollows (2×1)", "note": "2p3/2 of Cl, bonded to 3 Mo of the surface; its sort is unchecked against measurements", "r²SCAN": 198.88, "RPBE": 198.94, "PBEsol": 199.01}, {"member": "bare W(110)", "note": "2p3/2 of Cl, bonded to 3 W of the surface; its sort is unchecked against measurements", "r²SCAN": 199.52, "RPBE": 199.57, "PBEsol": 199.6}], "agreement": {"margin": 0.1, "all methods": {"on_each_member's_sign": {"agree": 3, "disagree": 0}, "on_each_pair's_order": {"agree": 2, "disagree": 0, "too_close_to_tell": 1}}, "RPBE against r²SCAN": {"on_each_member's_sign": {"agree": 3, "disagree": 0}, "on_each_pair's_order": {"agree": 2, "disagree": 0, "too_close_to_tell": 1}, "mean_difference": 0.0467, "mean_absolute_difference_as_percent_of_the_mean_size": 0.0, "mean_absolute_difference_in_changes_between_members_as_percent_of_their_mean_size": 4.7}, "PBEsol against r²SCAN": {"on_each_member's_sign": {"agree": 3, "disagree": 0}, "on_each_pair's_order": {"agree": 2, "disagree": 0, "too_close_to_tell": 1}, "mean_difference": 0.0967, "mean_absolute_difference_as_percent_of_the_mean_size": 0.0, "mean_absolute_difference_in_changes_between_members_as_percent_of_their_mean_size": 7.8}}}, {"quantity": "shift from free TaCl5's Cl bonded to Ta, in eV", "methods_and_checks": ["Plane-wave PAW DFT in VASP 6.6.1, as the difference of total energies with and without a core hole, corrected on a surface for the hole's periodic images. Each functional takes the same structure, which r²SCAN+rVV10 in our DFT code relaxed, mostly from a learned potential's proposal. Each element's binding energies are tied to one measured line, so the functionals' agreement on their size shows little, and it's their changes between members that test them. The runs have a frozen core, and on our test molecules r²SCAN's 2p shifts of Al, Si, P and S were on average 6 to 7% larger than all-electron PySCF's, by up to 0.6 eV, and some metals' were off by as large a share or more. A small shift whose initial- and final-state parts nearly cancel can be off by a larger one. A member with unlike atoms of an element gives the sort that its note names. Unless the quantity names an element, that atom can be of another element from one member to the next, as the one that binds comes first. Outside metals each face has its own zero, its vacuum level, so a change of binding energy between faces includes that of their potentials, and spectra wouldn't show it as it stands. Members can differ in their site and coverage, and their own records have the known errors."], "members": [{"member": "bare Mo(110)", "note": "2p3/2 of Cl, bonded to 3 Mo of the surface; counted from free TaCl5's Cl bonded to Ta (the mean of 5 such atoms, at 205.97 eV in r²SCAN, which lie from 205.54 to 206.26); its sort is unchecked against measurements", "r²SCAN": -1.9, "RPBE": -1.95, "PBEsol": -1.72}, {"member": "Mo(110), with half a layer of O in threefold hollows (2×1)", "note": "2p3/2 of Cl, bonded to 3 Mo of the surface; counted from free TaCl5's Cl bonded to Ta (the mean of 5 such atoms, at 205.97 eV in r²SCAN, which lie from 205.54 to 206.26); its sort is unchecked against measurements", "r²SCAN": -1.99, "RPBE": -2.01, "PBEsol": -1.8}, {"member": "bare W(110)", "note": "2p3/2 of Cl, bonded to 3 W of the surface; counted from free TaCl5's Cl bonded to Ta (the mean of 5 such atoms, at 205.97 eV in r²SCAN, which lie from 205.54 to 206.26); its sort is unchecked against measurements", "r²SCAN": -1.53, "RPBE": -1.61, "PBEsol": -1.45}], "agreement": {"margin": 0.1, "all methods": {"on_each_member's_sign": {"agree": 3, "disagree": 0}, "on_each_pair's_order": {"agree": 2, "disagree": 0, "too_close_to_tell": 1}}, "RPBE against r²SCAN": {"on_each_member's_sign": {"agree": 3, "disagree": 0}, "on_each_pair's_order": {"agree": 2, "disagree": 0, "too_close_to_tell": 1}, "mean_difference": -0.05, "mean_absolute_difference_as_percent_of_the_mean_size": 2.8, "mean_absolute_difference_in_changes_between_members_as_percent_of_their_mean_size": 13.0}, "PBEsol against r²SCAN": {"on_each_member's_sign": {"agree": 3, "disagree": 0}, "on_each_pair's_order": {"agree": 2, "disagree": 0, "too_close_to_tell": 1}, "mean_difference": 0.15, "mean_absolute_difference_as_percent_of_the_mean_size": 8.3, "mean_absolute_difference_in_changes_between_members_as_percent_of_their_mean_size": 23.9}}}, {"quantity": "shift from the substrate's own line, of a surface atom that the species has changed, in eV", "methods_and_checks": ["Plane-wave PAW DFT in VASP 6.6.1, as the difference of total energies with and without a core hole, corrected on a surface for the hole's periodic images. Each functional takes the same structure, which r²SCAN+rVV10 in our DFT code relaxed, mostly from a learned potential's proposal. Each element's binding energies are tied to one measured line, so the functionals' agreement on their size shows little, and it's their changes between members that test them. The runs have a frozen core, and on our test molecules r²SCAN's 2p shifts of Al, Si, P and S were on average 6 to 7% larger than all-electron PySCF's, by up to 0.6 eV, and some metals' were off by as large a share or more. A small shift whose initial- and final-state parts nearly cancel can be off by a larger one. A member with unlike atoms of an element gives the sort that its note names. Unless the quantity names an element, that atom can be of another element from one member to the next, as the one that binds comes first. Outside metals each face has its own zero, its vacuum level, so a change of binding energy between faces includes that of their potentials, and spectra wouldn't show it as it stands. Members can differ in their site and coverage, and their own records have the known errors."], "members": [{"member": "bare Mo(110)", "note": "3d5/2 of surface Mo bonded to 10 Mo, and to Cl of the species; its sort is unchecked against measurements", "r²SCAN": -0.15, "RPBE": -0.17, "PBEsol": -0.16}, {"member": "Mo(110), with half a layer of O in threefold hollows (2×1)", "note": "3d5/2 of surface Mo bonded to O and 10 Mo, and to Cl of the species; its sort is unchecked against measurements", "r²SCAN": 0.19, "RPBE": 0.15, "PBEsol": 0.15}, {"member": "bare W(110)", "note": "4f7/2 of surface W bonded to 10 W, and to Cl and Ta of the species; its sort is unchecked against measurements", "r²SCAN": -0.04, "RPBE": -0.02, "PBEsol": -0.01}], "agreement": {"margin": 0.1, "all methods": {"on_each_member's_sign": {"agree": 2, "disagree": 0, "too_close_to_tell": 1}, "on_each_pair's_order": {"agree": 3, "disagree": 0}}, "RPBE against r²SCAN": {"on_each_member's_sign": {"agree": 2, "disagree": 0, "too_close_to_tell": 1}, "on_each_pair's_order": {"agree": 3, "disagree": 0}, "mean_difference": -0.0133, "mean_absolute_difference_as_percent_of_the_mean_size": 21.1, "mean_absolute_difference_in_changes_between_members_as_percent_of_their_mean_size": 17.6}, "PBEsol against r²SCAN": {"on_each_member's_sign": {"agree": 2, "disagree": 0, "too_close_to_tell": 1}, "on_each_pair's_order": {"agree": 3, "disagree": 0}, "mean_difference": -0.00667, "mean_absolute_difference_as_percent_of_the_mean_size": 21.1, "mean_absolute_difference_in_changes_between_members_as_percent_of_their_mean_size": 20.6}}}]}